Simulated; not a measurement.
{"formula": "Bi4Ge3O12", "space_group": "I-43d", "property": "relaxed structure and ground state", "method": {"name": "rVV10", "program": "VASP 6.6.1", "in_general": "The crystal is relaxed with density functional theory in VASP, a plane-wave PAW code, using rVV10, a nonlocal van der Waals functional, with spin. DFT starts from a learned potential's guess (PET-MAD or PET-OMat) where that lies near the starting structure, and from the starting structure too where the guess goes far. A few collinear magnetic orders are tried wherever a moment survives, and the relaxation keeps the starting symmetry unless such an order lowers it. All this is at 0 K, for perfectly ordered crystals, without zero-point energy, spin–orbit coupling or a Hubbard U. VASP gives the energies, forces and stresses, and our own optimiser moves the atoms and the cell, with the stress corrected for the finite cutoff.", "caveats": ["Spin–orbit coupling, which is left out, may narrow this gap. In our tests on 266 insulators with bismuth, pooled over methods from PBE and r²SCAN to hybrids and G₀W₀, it took 0.45 eV off the gap in the median, and up to 1.7."]}, "structure": {"cell": {"a": 10.633}, "sites": [["Bi", "16c", 0.084, 0.084, 0.084], ["Ge", "12a", 0.375, 0, 0.25], ["O", "48e", 0.0407, 0.126, 0.6766]], "relaxed_in": "rVV10", "starting_structure": "a measured one from the Crystallography Open Database", "before_relaxation": {"space_group": "I-43d", "cell": {"a": 10.524}, "sites": [["Bi", "16c", 0.0875, 0.0875, 0.0875], ["Ge", "12a", 0.375, 0, 0.25], ["O", "48e", 0.0377, 0.1233, 0.6805]]}}, "values": {"volume_Å3_per_atom": 15.82, "density_g_per_cm3": 6.88, "formation_energy_eV_per_atom": -1.585, "band_gap_eV": 3.35, "least_direct_gap_eV": 3.38, "magnetic_order": "none"}, "measured": ["Measured at an unlisted temperature: a = 10.524 Å (Kristallografiya 35, 361, 1990; COD 1536787). The relaxed volume is 3.1% larger. In the measured cell, the relaxed fractional coordinates put every atom within 0.07 Å of its measured place."], "notes_on_the_results": {"notes": ["Relaxed Bi₄Ge₃O₁₂: space group I-43d, 38 atoms in the primitive cell, 15.82 Å³ per atom, 6.88 g/cm³", "Neighbours: Bi has 6 O (3 at 2.24 and 3 at 2.58 Å). Ge has 4 O at 1.79 Å [GeO₄ tetrahedron, angles 105 to 120°]. O has 1 Ge at 1.79 Å and 2 Bi at 2.24 and 2.58 Å. The shortest Bi–Ge distance is 3.67 Å and Bi–Bi 3.96 Å.", "Formation energy: −1.585 eV per atom, from rhombohedral Bi (space group R-3m), Ge (space group Fd-3m) and O₂ molecules.", "Magnetism: no moments survive from a start with parallel spins.", "Band gap (rVV10): 3.35 eV, indirect, from H to a point near k = (0.73, 0.07, 0). At their nearest, the two edges' k-points lie 0.16 Å⁻¹ apart. The least direct gap is 3.38 eV, at a point near k = (0.8, 0, 0). Spin–orbit coupling, which is left out, may narrow this gap. In our tests on 266 insulators with bismuth, pooled over methods from PBE and r²SCAN to hybrids and G₀W₀, it took 0.45 eV off the gap in the median, and up to 1.7. Here k is in the reciprocal axes of the conventional cell."]}, "run_times": {"this_calculation": ["The learned potential PET-MAD, first guess at the structure, which DFT may not use (38 atoms): 11 s on 4 vCPUs (AMD EPYC).", "VASP, rVV10 single point, 2 runs (38 atoms): 3.1 min (2×2×2 k-mesh, spin-polarised, light settings) and 4.3 min (32 k-points) on 32 vCPUs (AMD EPYC).", "The learned potential PET-OMat, finite-difference Hessian to precondition DFT's relaxation (38 atoms): 10 s on 4 vCPUs (AMD EPYC).", "VASP, rVV10 relaxation (38 atoms, 2×2×2 k-mesh, 4 steps): 5.3 min on 32 vCPUs (AMD EPYC).", "VASP, rVV10 single point with band energies (38 atoms, 3×3×3 k-mesh, bands at 34 k-points): 7.4 min on 32 vCPUs (AMD EPYC).", "Together these used 11 vCPU-hours."]}}